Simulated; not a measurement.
{"title": "NH₃(g) → NH₂* + H*, at two bonded surface atoms (bare Ga and bare N) on GaN(10-10), with one Mg atom in the nearest like top site that isn't bonded to the site", "sort": "dissociative adsorption", "process": "epitaxy on GaN from the vapour, or its doping, pretreatment or contamination", "equation": "NH₃(g) → NH₂* + H*", "surface": "GaN(10-10), with one Mg atom in the nearest like top site that isn't bonded to the site: the unreconstructed m-plane. It is clean. The site is two bonded surface atoms (Ga and N), which are bare. In the equation, * marks a group on the surface.", "molecules": ["ammonia"], "series": [{"series": "dissociative adsorption, as a guest atom changes (reaction: NH₃(g) → NH₂* + H*; crystal: GaN; face: (10-10); cover of the other sites: none; at two bonded surface atoms (bare Ga and bare N))", "what_changes": "a guest atom", "here": "with one Mg atom in the nearest like top site that isn't bonded to the site"}, {"series": "dissociative adsorption, as the reaction changes (crystal: GaN; face: (10-10); cover of the other sites: none; a guest atom: with one Mg atom in the nearest like top site that isn't bonded to the site; at two bonded surface atoms (bare Ga and bare N))", "what_changes": "the reaction", "here": "NH₃(g) → NH₂* + H*"}], "method": {"slab": "The slab has 6 atomic layers, and was built at the bulk's r²SCAN+rVV10 lattice constants. Its lowest two layers are held, as is the underside's ending of H. The top's reconstruction and cover were chosen, and weren't tested against others. For this record DFT relaxed all but the 48 held atoms of the slab's 112 (Ga₄₇MgN₄₈H₁₆), in a periodic cell of 12.71 by 10.35 Å at 90° (1.32 nm²) that is 22.5 Å high.", "dft": "Plane-wave PAW DFT in our DFT code, with a cutoff of 510 eV (around which the plane waves fade out), a 2×2 mesh of k-points shifted from Γ by 0.5 and 0.5 of a step, Gaussian smearing of 0.02 eV and a dipole correction. Each gas is one molecule in a box, at the same cutoff. Structures were converged on r²SCAN+rVV10's own forces, to 0.03 eV/Å unless a doubt says otherwise, by our optimiser, in which a learned potential only chooses the next point. Each energy is then a single point with a search for lower electronic states, magnetic ones included. The values in HSE06-D3(BJ), rev-vdW-DF2 and RPBE are such single points on r²SCAN+rVV10's structures, and not those methods' own minima or saddles. RPBE has no dispersion term, so can put a state that dispersion binds, as it does a large adsorbed molecule, far too high.", "search": "Paths were searched with the potential PET-MAD (PET-MAD-S 1.6, learned from r²SCAN without spin), with D3(BJ) added. From 2 choices of reacting atoms it relaxed 103 poses with the bonds half made, tried to climb from 15 of them to saddles, and drove the bonds from 10 other starts, and found 15 paths, repeats included. The choices were of these sorts: NH₂ goes to the Ga atom and H to the N atom; NH₂ goes to the N atom and H to the Ga atom. One of the lowest paths was then tried in DFT. Each saddle has a negative curvature in DFT, and was followed down on both sides. A lower path, or another reaction altogether, may exist. Any barrier between the gas and the path's start wasn't searched for in DFT.", "zero_point_terms": "They are harmonic, from the vibrations of 10 atoms at and around the reacting bonds, with all the others held. Each is for r²SCAN+rVV10's own states, and needn't suit a method whose value is between others."}, "known_errors": ["This sort of step missed our check against measurements. Against 3 measured activation energies of hydrides' and HCl's sticking on Si(001) and Ge(001), with zero-point terms added and the lowest of our mechanisms for each, r²SCAN+rVV10 was off by 0.33 eV on average (98% of their mean size), and too low in each. On the same structures the error was 0.26 eV (77%) in HSE06-D3(BJ), 0.21 eV (62%) in rev-vdW-DF2, 0.19 eV (57%) in RPBE. An apparent activation energy of sticking is only a rough measure of the saddle's energy from the gas.", "In 94 random steps of this kind, a second search with two to four times the tries found a path more than 0.1 eV lower, or one with no barrier, in 6, where barriers averaged 1.0 eV. Six slower ones hadn't ended, and neither search can find a mechanism that wasn't among its routes.", "On our structures, mostly of non-metals, VASP's single points repeated 133 of r²SCAN+rVV10's barriers to 0.008 eV on average (1% of their mean size), and 159 reaction energies to 0.012 eV (1%). A finer k-mesh moved such values by under 0.01 eV on average (under 1%), and by 0.17 eV at most.", "Energies are electronic ones, extrapolated to no smearing, with no zero-point, thermal or entropy terms and no spin–orbit coupling. They hold for this slab and coverage, and the slab's size wasn't varied for this case."], "doubts": ["Some of these results are doubtful; see the notes after them."], "reacting_bonds": {"site_and_mechanism": "NH₂ goes to the Ga atom and H to the N atom", "bonds_to_form": ["N113–Ga2", "H114–N6"], "bonds_to_break": ["N113–H114"]}, "outcome": "One saddle was found on the path.", "values": [{"quantity": "barrier", "definition": "The energy of the saddle less that of the adsorbed complex. The path itself starts 0.11 eV above the latter, and no barrier between those two was calculated.", "eV": {"r²SCAN+rVV10": 0.93, "HSE06-D3(BJ)": 0.91, "rev-vdW-DF2": 0.91, "RPBE": 0.87}, "agreement": "The slab's 3 methods with dispersion span 0.02 eV, or 2% of r²SCAN+rVV10's value.", "zero_point_term_to_add_eV": {"r²SCAN+rVV10": -0.15}}, {"quantity": "saddle's energy from the gas", "definition": "The energy of the saddle less that of the reactants apart. It's negative where the saddle lies below the gas's level.", "eV": {"r²SCAN+rVV10": -0.67, "HSE06-D3(BJ)": -0.67, "rev-vdW-DF2": -0.55, "RPBE": -0.11}, "agreement": "The slab's 3 methods with dispersion agree on the sign, and span 0.12 eV, or 18% of r²SCAN+rVV10's value. RPBE, without dispersion, has the same sign as r²SCAN+rVV10.", "zero_point_term_to_add_eV": {"r²SCAN+rVV10": -0.03}}, {"quantity": "reverse barrier", "definition": "The energy of the saddle less that of the path's end.", "eV": {"r²SCAN+rVV10": 1.72, "HSE06-D3(BJ)": 1.68, "rev-vdW-DF2": 1.69, "RPBE": 1.72}, "agreement": "The slab's 3 methods with dispersion span 0.04 eV, or 2% of r²SCAN+rVV10's value.", "zero_point_term_to_add_eV": {"r²SCAN+rVV10": -0.13}}, {"quantity": "adsorption energy", "definition": "The energy of the adsorbed complex less that of the reactants apart. It's negative where the gas binds, before it reacts. Only places near the reacting sites were searched.", "eV": {"r²SCAN+rVV10": -1.6, "HSE06-D3(BJ)": -1.58, "rev-vdW-DF2": -1.46, "RPBE": -0.99}, "agreement": "The slab's 3 methods with dispersion agree on the sign, and span 0.14 eV, or 9% of r²SCAN+rVV10's value. RPBE, without dispersion, has the same sign as r²SCAN+rVV10.", "zero_point_term_to_add_eV": {"r²SCAN+rVV10": 0.12}}, {"quantity": "reaction energy", "definition": "The energy of the path's end less that of the reactants apart. It's negative where the step releases energy. The product is the minimum in which this path ends, and may not be the lowest.", "eV": {"r²SCAN+rVV10": -2.39, "HSE06-D3(BJ)": -2.35, "rev-vdW-DF2": -2.24, "RPBE": -1.84}, "agreement": "The slab's 3 methods with dispersion agree on the sign, and span 0.15 eV, or 6% of r²SCAN+rVV10's value. RPBE, without dispersion, has the same sign as r²SCAN+rVV10.", "zero_point_term_to_add_eV": {"r²SCAN+rVV10": 0.1}}], "rate_constants": {"about": "log₁₀ of rates in s⁻¹ over one saddle at one site, by harmonic transition-state theory. Each takes its method's energies, and r²SCAN+rVV10's quantum vibrations of the atoms that the zero-point terms cover, with those under 50 cm⁻¹ raised to that. The spread is that of the methods with dispersion. It isn't the whole error, since tunnelling, other paths, anharmonic motion and the other atoms' entropy are left out. None is given where a barrier is too low for the theory, or from a molecule that the method binds by under 3kT. They haven't been checked against measurements, and aren't rates of growth or etching.", "tables": [{"of": "From the gas over the saddle. It's for a free site and an ideal gas at 1 Torr, and holds while adsorbed molecules mostly desorb again. None is given where they would mostly fill the site.", "rates": [{"celsius": 1100, "log10_per_second": {"r²SCAN+rVV10": null, "HSE06-D3(BJ)": null, "rev-vdW-DF2": 4.7, "RPBE": 3.1}}]}, {"of": "From the adsorbed complex over the saddle. The molecule can desorb instead, so this doesn't rank gases by how readily they react.", "rates": [{"celsius": 700, "log10_per_second": {"r²SCAN+rVV10": 9.0, "HSE06-D3(BJ)": 9.1, "rev-vdW-DF2": 9.2, "RPBE": 9.3}, "spread_in_decades": 0.2}, {"celsius": 900, "log10_per_second": {"r²SCAN+rVV10": 9.8, "HSE06-D3(BJ)": 9.9, "rev-vdW-DF2": 9.9, "RPBE": 10.0}, "spread_in_decades": 0.1}, {"celsius": 1100, "log10_per_second": {"r²SCAN+rVV10": 10.3, "HSE06-D3(BJ)": 10.4, "rev-vdW-DF2": 10.4, "RPBE": 10.5}, "spread_in_decades": 0.1}]}, {"of": "Backwards from the path's end over the saddle.", "rates": [{"celsius": 700, "log10_per_second": {"r²SCAN+rVV10": 5.2, "HSE06-D3(BJ)": 5.4, "rev-vdW-DF2": 5.4, "RPBE": 5.2}, "spread_in_decades": 0.2}, {"celsius": 900, "log10_per_second": {"r²SCAN+rVV10": 6.6, "HSE06-D3(BJ)": 6.8, "rev-vdW-DF2": 6.8, "RPBE": 6.6}, "spread_in_decades": 0.2}, {"celsius": 1100, "log10_per_second": {"r²SCAN+rVV10": 7.7, "HSE06-D3(BJ)": 7.8, "rev-vdW-DF2": 7.8, "RPBE": 7.6}, "spread_in_decades": 0.1}]}]}, "states": {"about": "All of these are r²SCAN+rVV10's, unless a key names another method. An atom's number is its place in the cell, and a bonded neighbour is any atom within about 1.3 times the sum of the covalent radii, which at a saddle can be a mere contact. Energies count from the surface before the step, with any arriving gas far away. An imaginary wavenumber is from DFT's curvature along a direction that the optimiser's model gave, so its size is a lower limit. Stiff vibrations are the harmonic ones above 1300 cm⁻¹, of the atoms around the reacting bonds alone. Atoms' moments are Hirshfeld's. A slab's gap and edges are those of the whole thin slab at its k-points, surface states and underside included, so they aren't the material's own. Those points omit Γ, so they can overstate even the slab's gap, and serve only to compare states. Where a molecule has no bound empty level, its LUMO is a state of its box. The dipole is the whole cell's, and is positive where its positive end is on top.", "in_order": [{"state": "the surface before the step", "is": "a minimum", "bonded_neighbours_Å": {"Ga2": "N6 1.82, N22 1.86, N23 1.90", "N6": "Ga2 1.82, Ga26 1.88, Ga27 1.89"}, "bader_charges_e": {"Ga2": 1.54, "N6": -1.6}, "moments_muB": {"cell": 1.0, "N5": 0.77}, "gap_eV": {"r²SCAN+rVV10": 1.1, "HSE06-D3(BJ)": 2.04}, "band_edges_from_the_vacuum_eV": {"r²SCAN+rVV10": {"highest_filled": -5.61, "lowest_empty": -4.51}, "HSE06-D3(BJ)": {"highest_filled": -5.99, "lowest_empty": -3.95}}, "dipole_e_Å": 0.39}, {"state": "the arriving gas", "is": "a molecule of NH₃", "lengths_Å": {"N113–H114": 1.01}, "stiff_vibrations_per_cm": [1670, 1671, 3473, 3592, 3595], "bonded_neighbours_Å": {"N113": "H114 1.01, H115 1.01, H116 1.01", "H114": "N113 1.01"}, "bader_charges_e": {"N113": -1.05, "H114": 0.35}, "homo_lumo_gap_eV": {"r²SCAN+rVV10": 6.23, "HSE06-D3(BJ)": 6.76}}, {"state": "the adsorbed complex", "is": "a minimum off the path, the lowest that was found with the gas whole, which may lie at another site", "energy_eV": -1.6, "lengths_Å": {"N113–H114": 1.01, "N113–Ga3": 2.05, "H116–N15": 1.87}, "stiff_vibrations_per_cm": [1621, 1665, 2859, 3498, 3571], "bonded_neighbours_Å": {"Ga3": "N7 1.85, N23 1.94, N24 1.94, N113 2.05", "N15": "Ga11 1.82, Ga19 1.91, Ga20 1.91", "N113": "H114 1.01, H115 1.01, H116 1.05, Ga3 2.05", "H114": "N113 1.01", "H116": "N113 1.05"}, "bader_charges_e": {"Ga3": 1.67, "N15": -1.61, "N113": -1.19, "H114": 0.4, "H116": 0.49, "sum over the atoms from the gas": 0.1}, "moments_muB": {"cell": 1.0, "N5": 0.77}, "gap_eV": {"r²SCAN+rVV10": 0.9, "HSE06-D3(BJ)": 1.86}, "dipole_e_Å": 0.87, "other_bonds_since_the_reactants": "Ga3–N113 formed"}, {"state": "the path's start", "is": "a minimum", "energy_eV": -1.49, "lengths_Å": {"N113–Ga2": 2.07, "H114–N6": 3.65, "N113–H114": 1.01}}, {"state": "the saddle", "is": "a saddle", "energy_eV": -0.67, "lengths_Å": {"N113–Ga2": 2.0, "H114–N6": 1.39, "N113–H114": 1.27}, "angles_deg": {"H114–N113–Ga2": 72, "N113–H114–N6": 138}, "imaginary_wavenumber_per_cm": 1355, "stiff_vibrations_per_cm": [1504, 1537, 1716, 3487, 3579], "bonded_neighbours_Å": {"Ga2": "N22 1.88, N23 1.91, N6 1.95, N113 2.00", "N6": "Ga26 1.88, Ga27 1.89, Ga2 1.95", "N113": "H116 1.01, H115 1.01, H114 1.27, Ga2 2.00", "H114": "N113 1.27"}, "bader_charges_e": {"Ga2": 1.68, "N6": -1.64, "N113": -1.25, "H114": 0.5, "sum over the atoms from the gas": 0.0}, "moments_muB": {"cell": 1.0, "N5": 0.77}, "gap_eV": {"r²SCAN+rVV10": 1.03, "HSE06-D3(BJ)": 1.97}, "dipole_e_Å": 0.68}, {"state": "the path's end", "is": "a minimum", "energy_eV": -2.39, "lengths_Å": {"N113–Ga2": 1.96, "H114–N6": 1.02, "N113–H114": 2.98}, "stiff_vibrations_per_cm": [1572, 3440, 3457, 3536], "bonded_neighbours_Å": {"Ga2": "N22 1.89, N113 1.96, N23 1.96, N6 1.97", "N6": "H114 1.02, Ga27 1.94, Ga26 1.94, Ga2 1.97", "N113": "H115 1.02, H116 1.02, Ga2 1.96, Mg1 2.29", "H114": "N6 1.02"}, "bader_charges_e": {"Ga2": 1.68, "N6": -1.48, "N113": -1.36, "H114": 0.35, "sum over the atoms from the gas": -0.29}, "moments_muB": {"cell": 1.0, "N5": 0.77}, "gap_eV": {"r²SCAN+rVV10": 1.2, "HSE06-D3(BJ)": 2.14}, "dipole_e_Å": 0.65, "other_bonds_since_the_reactants": "Mg1–N113 formed"}]}, "structures": {"about": "Positions in Å of the reacting groups and the atoms that hold them, with the vacuum along +z. The slab is periodic in its plane, so two bonded atoms may be printed a cell apart. The minima and saddles are r²SCAN+rVV10's.", "the path's start": "Mg1 1.59 2.46 13.88; Ga2 4.78 2.67 13.83; N6 4.77 4.53 13.94; N22 3.26 1.91 12.98; N23 6.37 1.92 12.99; Ga26 3.24 5.13 13.06; Ga27 6.33 5.13 13.10; N113 4.91 1.63 15.61; H114 4.19 1.81 16.30; H115 5.80 1.75 16.06; H116 4.83 0.63 15.27", "the saddle": "Mg1 1.58 2.45 13.91; Ga2 4.78 2.60 13.80; N6 4.77 4.55 13.90; N22 3.25 1.90 12.98; N23 6.37 1.91 12.98; Ga26 3.21 5.15 13.04; Ga27 6.36 5.14 13.07; N113 4.88 2.91 15.77; H114 4.81 4.04 15.20; H115 5.76 2.72 16.23; H116 4.13 2.63 16.39", "the path's end": "Mg1 1.77 2.40 14.16; Ga2 4.65 2.54 13.90; N6 4.76 4.51 13.87; N22 3.23 1.90 12.84; N23 6.32 1.94 13.07; Ga26 3.15 5.13 12.98; Ga27 6.40 5.14 13.03; N113 3.60 2.17 15.52; H114 4.75 4.83 14.83; H115 3.81 2.69 16.36; H116 3.73 1.19 15.76"}, "notes_on_the_results": {"doubts": ["In the adsorbed complex the molecule is bonded to Ga3, outside the named site. So a value that counts from or to that complex isn't this site's own."]}, "run_times": ["relaxations with the learned potential PET-MAD and D3(BJ) (112 atoms): 35 s on 8 vCPUs (AMD EPYC).", "search for the step's paths with the learned potential PET-MAD and D3(BJ) (116 atoms): 2,423 s on 16 vCPUs (AMD EPYC).", "r²SCAN+rVV10 relaxation in our DFT code, with the learned potential PET-MAD choosing the steps, 4 runs (112 to 116 atoms): 393 to 606 s each on 16 vCPUs (AMD EPYC).", "r²SCAN+rVV10 single point in our DFT code, with a search for lower electronic states, 7 runs (112 to 116 atoms): 170 to 359 s each on 16 vCPUs (AMD EPYC, Intel Xeon).", "r²SCAN+rVV10 relaxation of a molecule in our DFT code, with the learned potential PET-MAD choosing the steps (4 atoms): 12 s on 8 vCPUs (AMD EPYC).", "r²SCAN+rVV10 single point of a molecule in our DFT code, with a search for lower electronic states (4 atoms): 13 s on 8 vCPUs (AMD EPYC).", "r²SCAN+rVV10 search for saddles and their ends in our DFT code, with the learned potential PET-MAD choosing the steps (116 atoms): 3,072 s on 16 vCPUs (Intel Xeon).", "rev-vdW-DF2 single point of a molecule in our DFT code, with a search for lower electronic states (4 atoms): 10 s on 8 vCPUs (AMD EPYC).", "RPBE single point of a molecule in our DFT code, with a search for lower electronic states (4 atoms): 6 s on 8 vCPUs (AMD EPYC).", "HSE06-D3(BJ) single point of a molecule in our DFT code, with a search for lower electronic states (4 atoms): 11 s on 8 vCPUs (AMD EPYC).", "rev-vdW-DF2 single point in our DFT code, with a search for lower electronic states (112 atoms): 174 s on 16 vCPUs (AMD EPYC).", "RPBE single point in our DFT code, with a search for lower electronic states (112 atoms): 347 s on 16 vCPUs (Intel Xeon).", "HSE06-D3(BJ) single point in our DFT code, with a search for lower electronic states (112 atoms): 25 s on one H100.", "rev-vdW-DF2 single points on 3 structures in our DFT code, with a search for lower electronic states (116 atoms): 365 s on 16 vCPUs (AMD EPYC).", "RPBE single points on 3 structures in our DFT code, with a search for lower electronic states (116 atoms): 879 s on 16 vCPUs (Intel Xeon).", "HSE06-D3(BJ) single points on 3 structures in our DFT code, with a search for lower electronic states (116 atoms): 75 s on one H100.", "r²SCAN+rVV10 force constants by finite differences in our DFT code, 4 runs (112 to 116 atoms): 1,189 to 4,938 s each on 16 vCPUs (Intel Xeon).", "r²SCAN+rVV10 force constants by finite differences in our DFT code (4 atoms): 40 s on 8 vCPUs (AMD EPYC)."]}